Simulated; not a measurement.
{"formula": "Mg14ZrGa", "space_group": "Amm2", "property": "plasma frequency and Fermi velocity", "method": {"name": "r²SCAN", "program": "The DFT code and BoltzTraP2 26.3.1", "known_error": "In our tests on 28 metals, its plasma frequencies missed the measured ones by 13% in the median and were mostly too high, most of all in the magnets Fe and FeSn, at 1.7 and 2.6 times the measured."}, "notes": ["BoltzTraP2 interpolated the bands from 1799 irreducible k-points. The sums over the Fermi surface are at 300 K, without spin–orbit coupling. The plasma frequency is Drude's, unscreened. All electrons are taken to have one mean free path λ, which isn't calculated. Correlations that make electrons heavier are left out."], "caution": "The crystal's structure or ground state is in some doubt; see the notes after the results.", "values": {"plasma_frequency_eV": 3.95, "rms_fermi_velocity_1e5_m_per_s": 5.26, "resistivity_times_mean_free_path_1e-16_ohm_m2": 18.2, "lowest_plasma_frequency_eV": 3.56, "highest_plasma_frequency_eV": 4.15, "resistivity_times_mean_free_path_along_best_axis_1e-16_ohm_m2": 17.1, "resistivity_times_mean_free_path_along_worst_axis_1e-16_ohm_m2": 20.2}, "structure": {"cell": {"a": 10.19, "b": 6.161, "c": 11.121}, "sites": [["Mg", "2a", 0, 0, 0.0009], ["Mg", "2a", 0, 0, 0.5], ["Mg", "4c", 0.248, 0, 0.6616], ["Mg", "4c", 0.2612, 0, 0.1575], ["Mg", "4d", 0, 0.2472, 0.25], ["Mg", "4e", 0.5, 0.2463, 0.756], ["Mg", "8f", 0.253, 0.2473, 0.4138], ["Zr", "2b", 0.5, 0, 0.5065], ["Ga", "2b", 0.5, 0, 0.9959]], "relaxed_in": "r²SCAN", "starting_structure": "a calculated one from the Alexandria database"}, "ground_state": {"method": "r²SCAN", "program": "dft", "energy_above_hull_meV_per_atom": 76, "magnetic_order": "none"}, "notes_on_the_results": {"notes": ["The plasma frequency is 4.15 eV along c, 4.12 along b and 3.56 along a, with a root mean square of 3.95. On their own k-mesh, these sums have 0.47 states per eV and atom at the Fermi level.", "The resistivity times λ is 17.1 × 10⁻¹⁶ Ω m² along c, 17.4 along b and 20.2 along a, with a harmonic mean of 18.2.", "The remaining notes are on the crystal's structure and ground state.", "Learned potentials relaxed some other structures of this formula and put them higher, and DFT didn't calculate them, so one may still be lower."]}, "run_times": {"this_property": ["r²SCAN single point with band energies, 9 runs (16 atoms, 128 k-points): from 14 s (bands at 52 k-points) to 2.2 min (bands at 1,799 k-points) on 16 vCPUs (AMD EPYC), summing to 8.1 min.", "BoltzTraP2, band interpolation and Boltzmann transport, 5 runs (16 atoms, 9 bands): from 5 s (52 irreducible k-points) to 23 s (1,799 irreducible k-points) on 4 vCPUs (AMD EPYC), summing to 49 s.", "Together these used 2.2 vCPU-hours."]}}